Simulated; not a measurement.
{"material": "amorphous SiO₂/largely crystalline HfO₂ with an oxide layer of 75% Ti and 25% Dy", "family": "dipole layers between amorphous silica and largely crystalline hafnia", "design": {"dopant": "Dy", "codopant": "Ti", "share": 75}, "added_cations_1e14_per_cm2": {"Dy": 1.81, "Ti": 5.44}, "method": "Learned potentials made this structure. NEP89 quenched the two films, and PET-MAD relaxed them, and then, with every mass set to 25 u, melted the middle of the stack at 5000 K, held it at 3200 K for 4.5 ps, cooled it to 1400 K in 9 ps and then to 100 K, and relaxed it. r²SCAN in our DFT code at 500 eV (PAW, Γ point, dipole correction) then relaxed it for up to 12 steps, towards 0.12 eV/Å. Atoms tagged 0 stayed where the potentials put them, and those tagged 2 moved as one body. The undoped stacks' and crystalline oxides' values were calculated beforehand in our DFT code, with the same PAW files. A threshold shift is the vacuum step of a blank, which is the same stack with a layer of HfO₂, less this stack's. The learned potential is poor for open 4f shells, so it melted Y in place of Dy, and only the DFT relaxation tells the two apart. There Dy is trivalent, with its 4f electrons held in the core, so their levels are left out of the gap.", "check_against_measurements": "This method missed its check: for six elements, differences between mean shifts were 0.32 V off, where 0.25 was allowed and predicting no change gives 0.44. That supports a large change's direction, and not its size. The other quantities are unchecked. Measured with Dy alone, in other stacks: about −0.25 V from a 1 nm cap, of which an unknown share reached the interface (Van Elshocht et al., Journal of Vacuum Science and Technology B 27, 209, 2009). Measured with Ti alone, in other stacks: about +0.25 V for 1 nm of its oxide (Maeng et al., Applied Physics Letters 96, 082905, 2010).", "limits": "There is no silicon channel, gate metal or fixed charge, and the layer was put at the interface by hand. The potentials have no explicit long-range electrostatics. PET-MAD's energies favour large dipoles more than r²SCAN's do, so it probably exaggerates differences between layers. The slab's free faces can set its gap. The melt's height is fixed by an assumed volume for each oxide, which the added thickness mostly repeats.", "note": "This is one small glass. Its step scatters from glass to glass by 0.6 to 1.2 V, depending on the layer, so only the mean of many is a prediction. A state's shares are as our DFT code divides it among the atoms, and another division would give other shares.", "caution": "Some of these results are doubtful; see the notes after them.", "zero_of_the_shifts": "The blank only adds HfO₂ to HfO₂, which should shift nothing, yet its vacuum step lies 0.26 ± 0.05 V from that of the stack with no layer, for an unknown cause. So the zero of these shifts is unsure by about that much, and those from the blank were mostly more negative than the measured ones. This layer's mean shift is negative from the blank and positive from the stack with no layer, so the calculation doesn't show which way it moves a threshold.", "threshold_shift_of_all_cells_V": {"mean": -0.011, "standard_error": 0.064, "cells": 127, "mean_from_the_stack_with_no_layer": 0.257}, "r2SCAN": {"vacuum_step_hafnia_less_silica_eV": -0.762, "slab_gap_eV": 3.54, "highest_filled_state_shares": {"Si": 0.0, "O": 0.95, "Hf": 0.05, "Dy": 0.0, "Ti": 0.0}, "lowest_empty_state_shares": {"Si": 0.0, "O": 0.19, "Hf": 0.04, "Dy": 0.0, "Ti": 0.77}, "threshold_shift_V": -0.642, "largest_force_left_eV_per_angstrom": 0.203, "dopants": {"Dy": {"effective_coordination_number": 6.2, "oxygen_bond_angstrom": 2.325, "share_of_its_oxygens_on_Si": 0.25, "share_of_its_oxygens_on_Hf": 0.67}, "Ti": {"effective_coordination_number": 4.5, "oxygen_bond_angstrom": 1.873, "share_of_its_oxygens_on_Si": 0.24, "share_of_its_oxygens_on_Hf": 0.68}}, "Si_O_Si_bridges": 44, "oxygens_on_one_Si": 8, "O_O_bonds": 0}, "structure_from_the_learned_potentials": {"cell_angstrom": [10.5, 10.5, 29.0], "elements": "Si O Si O O Si Si O Si O O O O Si O Si O O O O Si O Si O O Si Si Si O O O O Si O O Si O O O Si O O O Si O Si O O O O O O O Si Si O O O O O O O Si Si Si O Si O O Si O O O Hf O O O Hf Hf O Hf O O O O O O O O O O Hf O O O Hf O O O Hf O O O O O Hf O O O Hf O Hf O Hf Hf O Hf O O O O O Hf Hf O Hf Hf O O O Hf O Hf Hf O O Hf O O O Hf O Hf Hf O O Dy O O O Dy Ti Ti Ti O Ti O O O O O Ti O Ti O O O", "tags": "00001100011011111111101000011110101011010100110101001100111000000000110012211121221212212221111111212211222122122122121112221111221221122122211111111111111111111111111", "positions_angstrom": [[4.75, 7.036, 8.711], [2.42, 5.132, 5.965], [0.911, 1.338, 6.23], [9.968, 1.146, 5.461], [8.062, 9.478, 10.894], [7.38, 5.677, 9.405], [4.015, 5.354, 6.342], [6.361, 6.863, 8.921], [9.177, 10.267, 5.894], [10.463, 6.614, 12.147], [5.77, 0.269, 11.797], [8.077, 5.046, 8.063], [2.583, 3.766, 13.329], [4.337, 0.654, 11.117], [6.579, 4.576, 10.31], [0.721, 7.966, 12.648], [2.291, 3.935, 10.596], [10.075, 8.244, 9.637], [4.538, 0.865, 9.516], [2.085, 8.77, 9.536], [1.376, 4.644, 9.492], [4.184, 5.686, 7.951], [3.029, 8.423, 10.806], [8.884, 2.545, 8.175], [4.571, 6.675, 5.554], [6.017, 2.934, 6.317], [1.333, 4.062, 6.558], [7.285, 0.37, 11.199], [2.22, 7.746, 12.033], [6.339, 5.922, 12.729], [3.471, 9.846, 11.392], [9.097, 10.41, 7.534], [9.079, 4.386, 14.233], [2.568, 8.235, 5.574], [3.659, 1.967, 11.746], [8.727, 3.839, 7.202], [0.013, 9.284, 11.961], [7.097, 1.166, 9.781], [7.56, 3.459, 6.113], [9.635, 5.472, 11.36], [10.188, 4.301, 6.565], [8.087, 1.096, 12.405], [1.618, 2.688, 5.724], [0.97, 7.788, 8.926], [1.452, 6.256, 9.173], [9.664, 9.5, 10.579], [4.386, 8.223, 7.65], [8.58, 2.865, 14.61], [6.209, 0.022, 7.569], [9.902, 0.492, 9.903], [0.701, 8.116, 7.392], [10.209, 9.089, 5.373], [10.41, 4.556, 10.236], [3.204, 3.527, 11.854], [6.171, 10.5, 5.939], [0.667, 1.459, 7.829], [8.472, 6.196, 10.49], [4.418, 4.561, 11.691], [4.164, 7.429, 10.182], [5.818, 1.536, 5.478], [7.659, 10.104, 5.364], [1.819, 3.884, 8.08], [4.148, 8.184, 6.028], [5.887, 1.155, 8.679], [1.2, 8.951, 6.088], [4.926, 4.071, 5.925], [9.696, 1.158, 8.42], [5.078, 9.391, 5.438], [9.124, 4.532, 12.6], [6.006, 4.593, 11.831], [1.77, 10.483, 6.099], [5.759, 2.565, 7.888], [1.528, 5.637, 17.921], [4.367, 2.489, 23.212], [0.367, 9.493, 21.624], [4.24, 0.504, 19.252], [5.574, 7.39, 15.429], [5.389, 5.945, 19.459], [7.033, 7.739, 22.109], [2.138, 8.055, 16.713], [4.37, 5.988, 23.211], [3.224, 0.74, 23.634], [9.5, 4.264, 19.842], [5.666, 7.738, 23.582], [9.418, 5.864, 17.852], [0.369, 5.991, 21.624], [5.617, 9.492, 21.625], [1.519, 7.736, 19.989], [0.414, 4.239, 23.578], [8.143, 2.489, 21.82], [8.145, 5.989, 21.818], [3.966, 7.338, 16.841], [7.598, 9.22, 14.633], [7.292, 9.483, 18.109], [4.173, 5.506, 17.708], [0.323, 6.002, 19.479], [4.939, 9.304, 17.121], [1.589, 0.807, 20.007], [8.473, 4.239, 23.632], [8.163, 7.598, 18.138], [5.614, 2.49, 21.625], [3.225, 7.74, 23.633], [1.401, 2.499, 18.074], [9.608, 7.92, 19.416], [0.364, 2.488, 21.621], [9.619, 2.488, 23.208], [3.223, 4.24, 23.636], [3.852, 2.619, 18.109], [5.665, 4.238, 23.581], [9.621, 9.488, 23.212], [6.71, 0.773, 19.912], [9.618, 5.988, 23.209], [0.417, 0.74, 23.581], [8.1, 4.281, 18.4], [1.782, 4.239, 22.108], [2.895, 9.49, 21.822], [5.554, 9.4, 19.258], [5.617, 5.989, 21.624], [6.872, 5.956, 17.983], [6.792, 7.687, 19.926], [1.564, 4.223, 19.961], [8.475, 0.741, 23.636], [4.369, 9.49, 23.21], [7.032, 0.739, 22.11], [6.768, 4.247, 19.966], [0.512, 9.472, 19.521], [5.615, 9.626, 15.248], [6.783, 2.596, 18.041], [2.892, 2.49, 21.823], [2.896, 5.988, 21.822], [5.325, 2.457, 19.496], [5.665, 0.741, 23.583], [1.782, 0.739, 22.106], [2.007, 9.755, 15.639], [8.049, 5.462, 14.917], [8.144, 9.49, 21.828], [1.784, 7.739, 22.107], [4.404, 7.693, 18.96], [8.475, 7.736, 23.635], [0.416, 7.741, 23.58], [7.031, 4.239, 22.107], [9.575, 0.638, 19.444], [8.028, 0.95, 18.209], [0.11, 2.498, 19.571], [2.884, 6.185, 15.25], [2.704, 0.998, 16.333], [0.493, 2.388, 16.022], [2.396, 3.732, 16.209], [9.349, 2.698, 17.793], [8.655, 0.464, 16.395], [0.643, 6.487, 16.022], [6.292, 5.912, 14.551], [9.193, 9.612, 15.36], [2.853, 4.226, 18.36], [10.484, 4.503, 15.039], [3.299, 4.487, 14.899], [6.429, 3.28, 12.695], [9.424, 8.208, 16.549], [5.182, 4.587, 14.965], [3.736, 9.444, 14.661], [4.204, 4.28, 19.823], [2.689, 1.021, 18.186], [6.078, 1.032, 14.753], [7.186, 1.998, 13.714], [1.375, 10.094, 17.822], [0.672, 8.137, 14.27], [0.335, 0.243, 15.052]]}, "structure_after_r2SCAN": {"cell_angstrom": [10.5, 10.5, 29.0], "elements": "Si O Si O O Si Si O Si O O O O Si O Si O O O O Si O Si O O Si Si Si O O O O Si O O Si O O O Si O O O Si O Si O O O O O O O Si Si O O O O O O O Si Si Si O Si O O Si O O O Hf O O O Hf Hf O Hf O O O O O O O O O O Hf O O O Hf O O O Hf O O O O O Hf O O O Hf O Hf O Hf Hf O Hf O O O O O Hf Hf O Hf Hf O O O Hf O Hf Hf O O Hf O O O Hf O Hf Hf O O Dy O O O Dy Ti Ti Ti O Ti O O O O O Ti O Ti O O O", "tags": "00001100011011111111101000011110101011010100110101001100111000000000110012211121221212212221111111212211222122122122121112221111221221122122211111111111111111111111111", "positions_angstrom": [[4.75, 7.036, 8.711], [2.42, 5.132, 5.965], [0.911, 1.338, 6.23], [9.968, 1.146, 5.461], [8.024, 9.46, 10.812], [7.306, 5.628, 9.385], [4.015, 5.354, 6.342], [6.361, 6.863, 8.921], [9.177, 10.267, 5.894], [10.44, 6.601, 12.024], [5.799, 0.241, 11.779], [8.077, 5.046, 8.063], [2.434, 3.535, 13.307], [4.372, 0.619, 11.089], [6.332, 4.621, 10.253], [0.71, 7.955, 12.462], [2.495, 4.069, 10.557], [10.052, 8.203, 9.605], [4.542, 0.803, 9.486], [2.08, 8.806, 9.486], [1.473, 4.672, 9.473], [4.184, 5.686, 7.951], [3.036, 8.442, 10.741], [8.884, 2.545, 8.175], [4.571, 6.675, 5.554], [6.017, 2.934, 6.317], [1.333, 4.062, 6.558], [7.31, 0.375, 11.18], [2.202, 7.695, 11.889], [6.488, 5.981, 12.581], [3.461, 9.846, 11.367], [9.097, 10.41, 7.534], [9.282, 4.459, 14.09], [2.568, 8.235, 5.574], [3.721, 1.968, 11.658], [8.727, 3.839, 7.202], [-0.014, 9.293, 11.863], [7.093, 1.193, 9.777], [7.56, 3.459, 6.113], [9.672, 5.406, 11.258], [10.188, 4.301, 6.565], [8.192, 1.087, 12.329], [1.618, 2.688, 5.724], [0.97, 7.788, 8.926], [1.501, 6.279, 9.158], [9.618, 9.485, 10.502], [4.386, 8.223, 7.65], [8.626, 3.053, 14.566], [6.209, 0.022, 7.569], [9.896, 0.485, 9.885], [0.701, 8.116, 7.392], [10.209, 9.089, 5.373], [10.509, 4.512, 10.17], [3.179, 3.469, 11.88], [6.171, 10.5, 5.939], [0.667, 1.459, 7.829], [8.445, 6.056, 10.445], [4.392, 4.538, 12.174], [4.172, 7.432, 10.17], [5.818, 1.536, 5.478], [7.659, 10.104, 5.364], [1.819, 3.884, 8.08], [4.148, 8.184, 6.028], [5.887, 1.155, 8.679], [1.2, 8.951, 6.088], [4.926, 4.071, 5.925], [9.696, 1.158, 8.42], [5.078, 9.391, 5.438], [9.246, 4.417, 12.458], [6.006, 4.611, 11.855], [1.77, 10.483, 6.099], [5.759, 2.565, 7.888], [1.924, 5.768, 17.427], [4.777, 2.586, 22.672], [0.777, 9.589, 21.084], [4.62, 0.659, 18.838], [5.82, 7.531, 15.244], [5.787, 6.02, 18.949], [7.443, 7.835, 21.569], [2.304, 8.12, 16.269], [4.78, 6.084, 22.671], [3.634, 0.836, 23.094], [9.913, 4.357, 19.303], [6.076, 7.834, 23.042], [9.792, 6.0, 17.364], [0.779, 6.088, 21.083], [6.027, 9.588, 21.085], [1.914, 7.83, 19.452], [0.824, 4.335, 23.038], [8.553, 2.585, 21.28], [8.555, 6.086, 21.278], [4.133, 7.472, 16.535], [7.783, 9.239, 14.178], [7.497, 9.564, 17.505], [4.534, 5.638, 17.277], [0.707, 6.099, 18.97], [4.973, 9.486, 16.765], [1.979, 0.921, 19.462], [8.883, 4.336, 23.091], [8.476, 7.72, 17.681], [6.024, 2.587, 21.085], [3.635, 7.836, 23.093], [1.792, 2.594, 17.506], [9.989, 8.036, 18.9], [0.774, 2.584, 21.081], [10.029, 2.584, 22.668], [3.633, 4.336, 23.096], [4.246, 2.701, 17.6], [6.075, 4.335, 23.041], [10.031, 9.585, 22.672], [7.122, 0.856, 19.376], [10.028, 6.084, 22.669], [0.827, 0.837, 23.041], [8.5, 4.355, 17.874], [2.192, 4.336, 21.568], [3.305, 9.587, 21.281], [5.878, 9.522, 18.794], [6.027, 6.085, 21.084], [7.247, 6.044, 17.461], [7.187, 7.799, 19.409], [1.967, 4.303, 19.426], [8.885, 0.838, 23.096], [4.779, 9.586, 22.67], [7.442, 0.836, 21.57], [7.183, 4.344, 19.438], [0.89, 9.56, 18.993], [5.828, 9.698, 14.931], [7.144, 2.69, 17.513], [3.302, 2.587, 21.283], [3.306, 6.085, 21.282], [5.725, 2.548, 18.978], [6.075, 0.837, 23.043], [2.192, 0.835, 21.566], [2.272, 9.863, 15.226], [8.406, 5.7, 14.689], [8.554, 9.586, 21.288], [2.194, 7.836, 21.567], [4.762, 7.781, 18.57], [8.885, 7.833, 23.095], [0.826, 7.837, 23.04], [7.441, 4.336, 21.567], [9.961, 0.657, 18.85], [8.388, 1.044, 17.638], [0.496, 2.556, 19.004], [3.192, 6.313, 14.755], [3.045, 1.143, 15.769], [1.245, 2.525, 15.306], [2.95, 3.94, 15.829], [9.687, 2.734, 17.349], [8.85, 0.551, 15.779], [0.804, 6.583, 15.656], [6.607, 6.09, 14.41], [9.419, 9.669, 14.815], [3.249, 4.32, 17.869], [10.757, 4.564, 14.737], [3.7, 4.679, 14.435], [6.568, 3.262, 12.524], [9.659, 8.379, 16.114], [5.577, 4.716, 14.785], [4.008, 9.464, 14.248], [4.615, 4.35, 19.325], [3.101, 1.134, 17.682], [6.215, 1.145, 14.633], [7.363, 2.074, 13.646], [1.81, 10.218, 17.314], [0.727, 8.205, 14.042], [0.667, 0.365, 14.585]]}, "notes_on_the_results": {"known_limit": "Where our DFT code holds a lanthanide's 4f shell in the core, it uses pslibrary's PAW files with an added f projector. That projector was set by agreement with VASP, so a repeat in VASP isn't wholly independent. "}, "run_times": ["melt and quench of 2 cells with the learned potential PET-MAD, 64 runs (167 atoms): 2,048 to 5,146 s each on 4 vCPUs (AMD EPYC, Intel Xeon).", "r²SCAN relaxation in our DFT code, 127 runs (167 atoms): 100 to 1,174 s each on 16 vCPUs (AMD EPYC, Intel Xeon).", "HSE06 single point in our DFT code, 4 runs (167 atoms): 507 to 1,115 s each on 16 vCPUs (AMD EPYC, Intel Xeon)."]}